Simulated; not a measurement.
{"formula": "BiIn2TeO8", "space_group": "Cmmm", "property": "plasma frequency and Fermi velocity", "method": {"name": "r²SCAN", "program": "The DFT code and BoltzTraP2 26.3.1", "known_error": "In our tests on 28 metals, its plasma frequencies missed the measured ones by 13% in the median and were mostly too high, most of all in the magnets Fe and FeSn, at 1.7 and 2.6 times the measured."}, "notes": ["BoltzTraP2 interpolated the bands from 555 irreducible k-points. The sums over the Fermi surface are at 300 K, without spin–orbit coupling. The plasma frequency is Drude's, unscreened. All electrons are taken to have one mean free path λ, which isn't calculated. Correlations that make electrons heavier are left out.", "The remaining notes are on the crystal's structure and ground state.", "By the formula's charges, its Bi or Te has a partly filled s shell, so in the real crystal those ions may split into two valences and open a gap. In our tests BaBiO₃, SrBiO₃ and BiO₂ were metals with one Bi site, but had gaps in lower forms with two."], "values": {"plasma_frequency_eV": 2.56, "rms_fermi_velocity_1e5_m_per_s": 5.49, "resistivity_times_mean_free_path_1e-16_ohm_m2": 41.9, "lowest_plasma_frequency_eV": 0.58, "highest_plasma_frequency_eV": 4.12, "resistivity_times_mean_free_path_along_best_axis_1e-16_ohm_m2": 16.1, "resistivity_times_mean_free_path_along_worst_axis_1e-16_ohm_m2": 886}, "structure": {"cell": {"a": 6.752, "b": 6.946, "c": 6.703}, "sites": [["Bi", "2a", 0, 0, 0], ["In", "4l", 0, 0.5, 0.2591], ["Te", "2d", 0, 0, 0.5], ["O", "4g", 0.315, 0, 0], ["O", "4h", 0.2867, 0, 0.5], ["O", "8n", 0, 0.1863, 0.2836]], "relaxed_in": "r²SCAN", "starting_structure": "a calculated one from the Alexandria database"}, "ground_state": {"method": "r²SCAN", "program": "dft", "energy_above_hull_meV_per_atom": 73, "magnetic_order": "none"}, "notes_on_the_results": {"notes": ["The plasma frequency is 4.12 eV along a, 1.56 along c and 0.58 along b, with a root mean square of 2.56. On their own k-mesh, these sums have 0.11 states per eV and atom at the Fermi level.", "The resistivity times λ is 16.1 × 10⁻¹⁶ Ω m² along a, 119 along c and 886 along b, with a harmonic mean of 41.9.", "The remaining notes are on the crystal's structure and ground state.", "The ground state's Fermi level lies about 0.8 eV below a gap of about 1.2 eV, with 1 hole between them for every 12 atoms."]}, "run_times": {"this_property": ["r²SCAN single point with band energies, 5 runs (12 atoms, 256 k-points): from 5 s (bands at 93 k-points) to 14 s (bands at 320 k-points) on 16 vCPUs (AMD EPYC), summing to 51 s.", "BoltzTraP2, band interpolation and Boltzmann transport, 3 runs (12 atoms, 1 band): from 3 s (93 irreducible k-points) to 3 s (555 irreducible k-points) on 4 vCPUs (AMD EPYC), summing to 9 s.", "Together these used 14 vCPU-minutes."]}}